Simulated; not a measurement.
{"formula": "K2P3", "space_group": "Fddd", "property": "relaxed structure and formation energy", "method": {"name": "r²SCAN+rVV10", "program": "dft", "known_error": "On compounds with a large volume per atom in our tests, it missed measured formation enthalpies by 0.06 eV per atom and volumes by 1.7% on average. Its competing phases and elements may have used one too. Put on one zero, their energies agreed within 0.13 meV per atom in nine of ten, but about one magnetic run in fifty ended in another state."}, "notes": ["A learned potential took the relaxation's first steps, and DFT finished it. No distortion of lower symmetry was looked for, except any that an order of spins or orbitals brings, so the crystal may be unstable against one.", "The hull is built from a list of measured and predicted phases of these elements, in the same method. Most of those were relaxed by a learned potential and then loosely by DFT, which in a few left the potential's cell as it was.", "A label such as K1 counts that element's sites, in the structure's order.", "The formation energy is relative to bcc K and black P (measured enthalpies usually start from red P or else from white P, which lies higher).", "The gap in r²SCAN+rVV10 is typically 20 to 30% too narrow, by our tests."], "structure": {"origin_choice": 2, "cell": {"a": 8.242, "b": 14.646, "c": 18.573}, "sites": [["K", "16g", 0.125, 0.125, 0.2508], ["K", "16g", 0.125, 0.125, 0.4891], ["P", "16f", 0.125, 0.4782, 0.125], ["P", "32h", 0.1021, 0.3014, 0.8769]], "relaxed_in": "r²SCAN+rVV10", "before_relaxation": {"source": "a calculated one from the Materials Project", "space_group": "Fddd", "origin_choice": 2, "cell": {"a": 8.317, "b": 14.774, "c": 18.71}, "sites": [["K", "16g", 0.125, 0.125, 0.2504], ["K", "16g", 0.125, 0.125, 0.4883], ["P", "16f", 0.125, 0.4799, 0.125], ["P", "32h", 0.0994, 0.3022, 0.877]]}}, "values": {"formation_energy_eV_per_atom": -0.56, "energy_above_hull_meV_per_atom": 0, "cohesive_energy_eV_per_atom": 3.06, "band_gap_eV": 1.23, "gap_is_direct": true, "least_direct_gap_eV": 1.23, "density_g_per_cm3": 2.03, "volume_Å3_per_atom": 28.02, "magnetic_order": "none", "dimensions_of_bonding": 3, "is_polar": false, "nearest_neighbours_Å": {"P–P": 2.16, "K–P": 3.3}, "neighbours": {"K1": "8 P (2 at 3.39, 4 at 3.44 and 2 at 3.45 Å)", "K2": "10 P at 3.30 to 3.37 Å", "P1": "2 P at 2.16 Å (120° apart) and 6 K (4 at 3.32 and 2 at 3.44 Å)", "P2": "2 P at 2.16 Å (120° apart) and 6 K at 3.30 to 3.45 Å"}, "lowest_mixture_of_other_formulas": [{"formula": "K3P7", "space_group": "P4_1", "share_of_atoms": 0.5, "formation_energy_eV_per_atom": -0.492, "structure_is_by_analogy": true}, {"formula": "KP", "space_group": "P2_12_12_1", "share_of_atoms": 0.5, "formation_energy_eV_per_atom": -0.561, "structure_is_from": "the Materials Project"}], "energy_above_that_mixture_meV_per_atom": -34}, "notes_on_the_results": {"notes": ["Another structure of this formula, one from the Materials Project in space group Fmmm, is level with the crystal, and has nearly the same volume.", "The relaxed crystal is itself among the listed phases, one from the Materials Project, and the Materials Project or the COD lists a sample in its space group.", "No moments survive from a start with parallel spins.", "The band gap is direct, at a point near k = (0, 0, 0.5). Here k is in the reciprocal axes of the conventional cell."]}, "run_times": {"relaxation_and_ground_state": ["r²SCAN+rVV10 single point, 2 runs (20 atoms): 10 s (3×3×3 k-mesh, spin-polarised) and 10 s (96 k-points) on 16 vCPUs (AMD EPYC).", "r²SCAN+rVV10 relaxation (20 atoms, 3×3×3 k-mesh, 5 steps): 11 s on 16 vCPUs (AMD EPYC).", "r²SCAN+rVV10 single point with band energies, 2 runs (20 atoms, 3×3×3 k-mesh): 6 s (bands at 10 k-points) and 13 s (bands at 52 k-points) on 16 vCPUs (AMD EPYC).", "Together these used 13 vCPU-minutes."]}}